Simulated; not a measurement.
{"title": "The residual resistivity of amorphous Ru48Al12N40", "composition, at.%": {"Ru": 47.9, "Al": 12.1, "N": 40.0}, "series": ["The residual resistivity of amorphous Ru–Al–N with Ru:Al about 4:1", "The residual resistivity of amorphous Ru–Al–N with about 40 at.% N"], "method": "The Kubo–Greenwood formula, summed by our own script on the levels and velocities of plane-wave PAW DFT in VASP 6.6.1, in r²SCAN, PBEsol and LDA, all on structures that PBEsol relaxed at 520 eV on 2×2×2 k-points. Each method has one self-consistent run on each cell, on 8 other inequivalent k-points, at 400 eV, with a Gaussian smearing of 0.1 eV and the PBE PAW datasets N, Al and Ru. The runs have no spin, and no moments were tried. A periodic cell conducts perfectly by itself, so each one's conductivity, as a mean over directions, was summed with an added scattering rate η of 0.1 to 0.5 eV (a Lorentzian's half width), and fitted to 1/(ρ + aη) + cη. The result is the cells' mean ρ, and the extrapolation is our own. The atoms are at rest, so it leaves out phonons, as well as grain boundaries, surfaces, spin–orbit coupling and localisation beyond the cell.", "structures found by": "Three glasses of 140 atoms in a cube were quenched on the learned potential PET-MAD-XS, which has no spin, with every mass set to 40 u. Each random packing was held at 4200 K for 4 ps, cooled to 1260 K at a fixed volume, in 20 ps, and then further at zero pressure. The learned potential PET-MAD relaxed its atoms, and PBEsol then relaxed those and its volume. That is a far faster quench than any real one, and a deposited film may be less dense, differently ordered, partly crystalline or of several phases.", "our tests": "We haven't tested the size of the glass's cell, or the speed of its quench.", "lab check": "This method missed its lab check on glasses. r²SCAN (or PBEsol, for one with moments) was off by a factor of 1.5 on average, where our limit for passing is 1.35, against the measured resistivities of 14 amorphous alloys of transition metals with Si, Al or N. It was too low for 12 of them, and sevenfold too low for the richest in Si. It also put two of Ti with Si in the wrong order, among three pairs that differ only in composition. All were of two elements, only one had N, and none had Cu, Ru, Rh, Ir, B, C, O or two transition metals.", "doubts": ["Some of these results are doubtful; see the notes after them."], "results": {"r²SCAN": {"the residual resistivity, in µΩ·cm": 235, "the same from each cell alone, µΩ·cm": [226, 227, 250], "the same from η of 0.2 to 0.6 eV, µΩ·cm": 232, "states at the Fermi level, per eV and atom": 0.54}, "PBEsol": {"the residual resistivity, in µΩ·cm": 222, "the same from each cell alone, µΩ·cm": [217, 214, 234], "the same from η of 0.2 to 0.6 eV, µΩ·cm": 219, "states at the Fermi level, per eV and atom": 0.58}, "LDA": {"the residual resistivity, in µΩ·cm": 221, "the same from each cell alone, µΩ·cm": [216, 213, 233], "the same from η of 0.2 to 0.6 eV, µΩ·cm": 218, "states at the Fermi level, per eV and atom": 0.59}}, "the methods' range, as % of their mean": 6, "each element's rough share of the states at the Fermi level within the atoms' spheres, in r²SCAN, %": {"Ru": 91, "Al": 0, "N": 9}, "the relaxed cells, in PBEsol": {"density, g/cm³": 8.0, "shortest and typical distance from an atom of the first element to the nearest of the second, Å": {"Al–Al": [2.54, 3.03], "Al–N": [1.8, 1.87], "Al–Ru": [2.41, 2.65], "N–N": [1.14, 2.72], "N–Ru": [1.8, 1.95], "Ru–Ru": [2.38, 2.59]}}, "the first cell": {"vectors, Å": [[11.801, 0.0, 0.0], [0.0, 11.801, 0.0], [0.0, 0.0, 11.801]], "atoms, Å": [["N", 10.76, 8.7, 3.51], ["N", 1.95, 1.6, 10.24], ["N", 8.43, 2.66, 2.23], ["N", 2.16, 5.01, 6.4], ["N", 0.88, 2.72, 7.3], ["N", 10.93, 1.32, 2.89], ["N", 0.55, 4.98, 1.96], ["N", 6.54, 11.0, 6.36], ["N", 9.21, 8.82, 6.08], ["N", 8.5, 2.28, 10.17], ["N", 2.17, 6.16, 3.6], ["N", 1.63, 1.51, 1.86], ["N", 6.61, 4.22, 4.57], ["N", 3.65, 2.56, 8.21], ["N", 10.23, 11.05, 4.52], ["N", 7.93, 11.37, 1.78], ["N", 5.97, 3.9, 9.73], ["N", 6.49, 1.71, 0.07], ["N", 8.06, 1.61, 5.71], ["N", 1.12, 5.28, 11.26], ["N", 1.58, 11.4, 5.01], ["N", 0.85, 10.73, 2.49], ["N", 2.8, 7.66, 7.41], ["N", 7.82, 9.15, 8.52], ["N", 5.43, 6.78, 2.89], ["N", 2.82, 10.75, 9.06], ["N", 11.8, 9.32, 9.02], ["N", 9.15, 4.51, 7.86], ["N", 3.93, 2.91, 11.55], ["N", 6.42, 0.48, 8.95], ["N", 2.82, 7.86, 10.34], ["N", 5.3, 6.77, 9.01], ["N", 0.35, 8.36, 0.69], ["N", 4.65, 11.57, 11.47], ["N", 3.04, 5.09, 9.04], ["N", 0.9, 3.07, 4.19], ["N", 10.98, 0.38, 0.14], ["N", 6.88, 4.65, 0.81], ["N", 4.93, 9.36, 8.1], ["N", 2.83, 8.81, 4.75], ["N", 7.86, 5.99, 10.44], ["N", 5.49, 1.34, 4.96], ["N", 6.18, 3.24, 7.06], ["N", 5.87, 7.66, 0.07], ["N", 0.26, 8.31, 6.12], ["N", 9.83, 4.27, 11.7], ["N", 11.65, 5.89, 5.39], ["N", 1.4, 10.57, 11.36], ["N", 11.17, 2.97, 9.58], ["N", 8.83, 8.1, 0.79], ["N", 4.02, 5.48, 11.68], ["N", 7.62, 10.67, 11.09], ["N", 4.84, 5.69, 6.25], ["N", 9.7, 3.95, 4.35], ["N", 3.14, 8.95, 1.36], ["N", 0.41, 6.3, 8.5], ["Al", 1.25, 6.71, 6.78], ["Al", 0.02, 11.67, 3.84], ["Al", 4.18, 4.21, 10.22], ["Al", 4.52, 7.04, 10.73], ["Al", 6.68, 5.49, 9.01], ["Al", 0.56, 8.92, 2.5], ["Al", 3.96, 6.24, 7.81], ["Al", 7.11, 3.3, 11.1], ["Al", 5.3, 11.17, 7.76], ["Al", 0.82, 11.69, 0.94], ["Al", 1.81, 6.28, 9.8], ["Al", 2.35, 3.85, 7.86], ["Al", 3.64, 4.55, 5.35], ["Al", 0.65, 4.16, 5.76], ["Al", 3.23, 8.87, 8.79], ["Al", 1.97, 8.84, 11.68], ["Al", 6.35, 0.19, 10.81], ["Ru", 3.86, 5.49, 3.05], ["Ru", 6.42, 8.05, 7.71], ["Ru", 7.21, 7.78, 3.03], ["Ru", 5.23, 3.02, 3.83], ["Ru", 9.61, 0.51, 5.86], ["Ru", 8.89, 10.43, 9.61], ["Ru", 0.11, 6.43, 0.67], ["Ru", 10.86, 2.46, 4.54], ["Ru", 9.24, 11.15, 0.36], ["Ru", 9.06, 9.51, 4.18], ["Ru", 9.99, 4.82, 6.09], ["Ru", 8.35, 7.83, 9.81], ["Ru", 2.84, 7.91, 3.05], ["Ru", 10.4, 8.47, 11.53], ["Ru", 2.5, 0.07, 3.16], ["Ru", 4.99, 0.46, 3.28], ["Ru", 9.69, 7.55, 2.39], ["Ru", 10.85, 4.78, 8.75], ["Ru", 6.74, 5.25, 6.27], ["Ru", 3.46, 11.8, 5.55], ["Ru", 0.86, 0.94, 6.39], ["Ru", 8.25, 10.23, 6.95], ["Ru", 7.98, 7.37, 5.54], ["Ru", 8.25, 1.18, 8.72], ["Ru", 10.49, 11.75, 8.08], ["Ru", 8.72, 6.4, 7.75], ["Ru", 8.81, 4.34, 1.45], ["Ru", 1.57, 9.69, 5.88], ["Ru", 4.28, 9.92, 3.95], ["Ru", 7.53, 6.54, 0.51], ["Ru", 4.64, 1.45, 0.85], ["Ru", 7.25, 9.08, 0.39], ["Ru", 6.56, 5.15, 2.83], ["Ru", 9.92, 1.88, 1.23], ["Ru", 0.34, 6.19, 3.43], ["Ru", 4.52, 2.26, 6.38], ["Ru", 2.08, 2.38, 0.13], ["Ru", 11.61, 3.79, 11.29], ["Ru", 7.99, 2.86, 4.18], ["Ru", 10.54, 7.49, 5.07], ["Ru", 5.58, 2.18, 8.6], ["Ru", 4.16, 8.84, 6.23], ["Ru", 2.88, 11.78, 10.73], ["Ru", 10.9, 7.57, 9.17], ["Ru", 0.38, 3.05, 2.21], ["Ru", 2.56, 2.19, 4.72], ["Ru", 6.43, 9.44, 5.14], ["Ru", 8.09, 3.11, 6.92], ["Ru", 7.09, 0.19, 4.78], ["Ru", 5.01, 8.36, 1.65], ["Ru", 0.64, 1.45, 8.9], ["Ru", 2.37, 4.86, 0.94], ["Ru", 10.21, 1.4, 10.42], ["Ru", 5.47, 7.02, 4.86], ["Ru", 9.04, 5.61, 3.73], ["Ru", 6.55, 10.26, 2.59], ["Ru", 1.13, 10.75, 8.13], ["Ru", 4.11, 10.72, 1.34], ["Ru", 11.45, 10.72, 10.34], ["Ru", 3.15, 0.67, 8.03], ["Ru", 10.7, 2.42, 7.31], ["Ru", 9.8, 5.94, 10.85], ["Ru", 7.09, 1.3, 1.94], ["Ru", 3.04, 2.84, 2.47], ["Ru", 9.22, 0.18, 3.1], ["Ru", 10.8, 9.25, 7.3], ["Ru", 4.79, 4.1, 1.14]]}, "notes_on_the_results": {"doubts": ["Up to 4 of a cell's light atoms ended within 1.6 Å of another, and so are bonded to each other.", "A relaxation stopped early, with forces of up to 0.66 eV/Å and pressures of up to 0.1 GPa."]}, "run_times": ["melting and quenching, on the learned potential PET-MAD-XS, 3 runs (140 atoms): 1,333 to 1,394 s each on 4 vCPUs (AMD EPYC, Intel Xeon).", "relaxations with the learned potential PET-MAD, and not DFT, 3 runs (140 atoms): 25 to 53 s each on 4 vCPUs (AMD EPYC).", "PBEsol relaxation, in VASP, 9 runs (140 atoms): 1,358 to 3,052 s each on 32 vCPUs (AMD EPYC, Intel Xeon).", "r²SCAN single point with optical matrix elements, in VASP, 3 runs (140 atoms): 797 to 1,142 s each on 32 vCPUs (AMD EPYC).", "PBEsol single point with optical matrix elements, in VASP, 3 runs (140 atoms): 574 to 1,016 s each on 32 vCPUs (AMD EPYC, Intel Xeon).", "LDA single point with optical matrix elements, in VASP, 3 runs (140 atoms): 542 to 806 s each on 32 vCPUs (AMD EPYC, Intel Xeon)."]}